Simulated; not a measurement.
{"formula": "WSe2", "space_group": "P6_3/mmc", "property": "the electronic and static permittivities, Born charges and optical vibrations at Γ", "method": {"name": "the dielectric response, starting from the crystal as relaxed in r²SCAN", "program": "our DFT code", "run_in": "r²SCAN", "as_run": ["Our DFT code calculated the response to a field and the vibrations at Γ by perturbation theory in r²SCAN, for the relaxed crystal. The k-mesh may be coarse for the vibrations. It wasn't refined further, since a small error in their forces would change the static permittivity by under 4%."], "by_quantity": ["birefringence: r²SCAN, of the electrons alone, at long wavelengths; in size", "refractive index: r²SCAN, of the electrons alone, at long wavelengths"], "in_general": "Perturbation theory gives the electronic permittivity and, except in most magnets, the Born charges. Where it can't take the ground state's functional, another stands in. Harmonic vibrations give the ions' part. Against measurements, r²SCAN's electronic permittivity was typically 5% off (HSE06's 2%), at worst 31% high or 66% low, and the top frequency 3%. Across 120 crystals, r²SCAN's static permittivity was typically 4% off below 20, and 21% above. Our DFT code gives the electrons' response and force constants. A repeat uses VASP. Our own scripts take slopes where runs give only forces or Berry phases, impose symmetry and sum rules, find the modes, and apply Gonze and Lee's formulas."}, "notes": ["Our DFT code calculated the response to a field and the vibrations at Γ by perturbation theory in r²SCAN, for the relaxed crystal. The k-mesh may be coarse for the vibrations. It wasn't refined further, since a small error in their forces would change the static permittivity by under 4%."], "caution": "Some of these results are doubtful; see the notes after them.", "values": {"electronic_permittivity": 11.0, "static_permittivity": 11.1, "refractive_index": 3.317, "birefringence": 1.432, "lowest_optical_vibration_at_Γ_in_cm⁻¹": 15, "highest_vibration_at_Γ_without_the_longitudinal_shift_in_cm⁻¹": 308, "highest_vibration_at_Γ_with_the_longitudinal_shift_in_cm⁻¹": 308}, "structure": {"cell": {"a": 3.315, "c": 13.718}, "sites": [["W", "2c", "1/3", "2/3", 0.25], ["Se", "4f", "1/3", "2/3", 0.6289]], "relaxed_in": "r²SCAN", "starting_structure": "a measured one from the Crystallography Open Database"}, "notes_on_the_results": {"notes": ["Electronic permittivity ε∞, with the ions held: 13.87 in the plane of a and b and 5.25 along c, with a mean of 11.00. Well below the gap and above the vibrations, the mean gives a refractive index of 3.317, and the birefringence is 1.432, with the lower index for a field along c.", "Born charges in e, as means over directions: W −0.86 (principal values −1.06, −1.06 and −0.46), Se +0.43.", "Static permittivity, with the ions free and the cell held: 14.0 in the plane of a and b and 5.27 along c, with a mean of 11.1. Of the 0.12 that the ions add to the mean, 0.11 comes from the vibration at 246 cm⁻¹ (kinetic energy 54% Se and 46% W). The polar vibrations' mean frequency, weighted by what each adds and taken over inverse squares, is 249 cm⁻¹.", "Optical vibrations at Γ, without the longitudinal shift, in cm⁻¹: 15 (×2), 23, 174 (×2), 174 (×2), 246* (×2), 246 (×2), 250, 251, 307*, 308. Those marked * are infrared-active. The lowest one's kinetic energy is 54% W and 46% Se, and the highest one's 54% Se and 46% W. With the field that a long polar wave brings, the polar vibrations reach 307 cm⁻¹ at most, so the highest frequency is still the 308 of one that isn't polar.", "The lowest frequency is too near zero to tell whether the crystal would distort, since for such a vibration a real one under 20 cm⁻¹ can't be told from an imaginary one."], "on_the_method": {"caveats": ["The lowest frequency is too near zero to tell whether the crystal would distort, since for such a vibration a real one under 20 cm⁻¹ can't be told from an imaginary one."]}}, "run_times": {"this_calculation": ["Our DFT code, r²SCAN DFPT Γ-point phonons, permittivity and Born charges with their ground state (6 atoms, 128 k-points, 128-point k-mesh for the density and further k-points of its own for the field's response): 73 s on 4 vCPUs (Intel Xeon)."]}}